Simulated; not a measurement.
{"formula": "BaAg3Au2", "space_group": "P6/mmm", "property": "optical response and colour of a metal", "method": {"name": "r²SCAN", "program": "dft", "known_error": "In our tests on 21 metals, its reflectance near 633 nm missed the measured one by 4 percentage points in the median, but by 19 to 28 in copper, TiN and AuAl₂, and in an earlier test by 38 in VN."}, "notes": ["The spectrum is that of independent particles, without local fields or spin–orbit coupling. The free electrons' damping isn't calculated, but taken as 0.1 eV. The transitions between bands are smeared by 0.1 eV, and their lifetimes, which would smooth peaks and dips, are left out.", "A reflectance is a flat surface's at normal incidence, and the colour is that of its mirror reflection in daylight. They and ε are means over polarisations. The film is free-standing and has that mean ε, and the sunlight is AM1.5G. The sphere is far smaller than the wavelength, and a value for a range is a mean over photon energy.", "r²SCAN puts the filled d bands of Ag and Au too high, so any transitions from them begin too low, in a true metal by some tenths of an eV.", "The lowest plasmon is taken as the first energy at which ε₁ rises through zero with an ε₂ under 2, or under 5 if that zero is sharp. The strongest peak of energy loss can lie far higher."], "structure": {"cell": {"a": 5.822, "c": 4.598}, "sites": [["Ba", "1a", 0, 0, 0], ["Ag", "3g", 0.5, 0, 0.5], ["Au", "2c", "1/3", "2/3", 0]], "relaxed_in": "r²SCAN", "starting_structure": "a calculated one from the Open Quantum Materials Database"}, "values": {"unscreened_plasma_energy_of_free_electrons_eV": 5.64, "least_unscreened_plasma_energy_over_polarisations_eV": 4.04, "polarisation_of_plasmon_and_onset": "along c", "lowest_plasmon_eV": 3.21, "interband_onset_eV": null, "width_of_clear_window_above_plasmon_eV": 0.0, "reflectance_percent": {"450 nm": 57, "550 nm": 64, "633 nm": 66, "650 nm": 66}, "permittivity_at_633_nm": {"ε1": -7.8, "ε2": 9.7}, "interband_ε2": {"0.5 eV": 49, "0.75 eV": 24, "1 eV": 14, "1.25 eV": 12, "1.5 eV": 9.9, "2 eV": 9.0, "3 eV": 3.8, "5 eV": 5.0}, "plasmonic_quality_−ε1/ε2_at_633_nm": 0.81, "colour_CIELAB": {"L*": 84, "a*": -1, "b*": 7, "C*": 7}, "sunlight_absorbed_by_an_opaque_piece_percent": 33, "daylight_through_a_10_nm_film_percent": 45, "width_of_hyperbolic_range_eV": 0.0, "absorption_of_a_small_sphere_in_water_um2_per_um3": {"400 to 700 nm": 40, "700 to 1350 nm": 6.1}, "mean_interband_ε2_from_800_to_2500_nm": 19}, "ground_state": {"method": "r²SCAN", "program": "dft", "energy_above_hull_meV_per_atom": 55, "magnetic_order": "none"}, "notes_on_the_results": {"notes": ["The free electrons' plasma energy is 5.64 eV (4.0 across c and 7.9 along c). The plasmon is given for light polarised along c, where the crystal conducts best. With the transitions between bands, the lowest plasmon lies at 3.21 eV, where that polarisation's ε₁ rises through zero and ε₂, with the free electrons' part, is 2.5. With such a loss a zero counts only if its width is under a fifth of its energy, and this one's width is 0.54 eV. By axis, the lowest plasmons are: none under 8 eV (a zero at 3.13 eV is too damped) across c and 3.21 eV along c.", "Up to 8 eV, the mean ε₂ of the transitions between bands has a local peak of 5.9 at 4.7 eV. For light polarised along c, the ε₂ of the transitions between bands is already over 1 at 0.3 eV, the lowest energy that is looked at, so no onset is given. It is over 1 at the plasmon, so no clear window, in which it would stay under 1, opens there.", "At 633 nm, by axis, ε is −4.1 + 13i across c and −15 + 3.2i along c. Depending on the polarisation, it reflects 54% across c and 91% along c, a contrast of 37 points.", "Between 0.5 and 5 eV, a small sphere of it in water absorbs with its most prominent peak at 2.90 eV, where its cross-section for each volume is 115 μm² per μm³ and ε is −3.5 + 1.3i for the polarisation that absorbs most. The sphere's plasmon needs ε₁ near −3.5 and a small ε₂.", "From 7.09 eV to 8 eV, the highest that is looked at, ε₁ is negative for one polarisation and positive for another, and that is the widest of several such stretches. But to count as hyperbolic it has to be larger in size than ε₂ in both, and no such range is 0.05 eV wide. Within that stretch it comes nearest at 7.56 eV, where ε is −0.44 + 2.5i across c and 0.73 + 1.7i along c."]}, "run_times": {"this_property": ["r²SCAN single point with independent-particle optics (6 atoms, 640 k-points, 98 bands, k·p interpolation between the k-points): 52 s on 4 vCPUs (AMD EPYC)."]}}